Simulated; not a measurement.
{"formula": "Mn2Al13", "space_group": "P-1", "property": "magnetic ground state among collinear orders", "method": {"name": "r²SCAN", "program": "dft", "known_error": "On metals of V to Ni other than oxides and halides in our tests, it told rightly whether a magnet has a net moment or is an antiferromagnet in 82 of 96, made strong magnets' net moments 14% too large on average, and gave moments to 13 of 22 that have no magnetic order. Its competing phases and elements may have used one too. Put on one zero, their energies agreed within 0.13 meV per atom in nine of ten, but about one magnetic run in fifty ended in another state."}, "notes": ["The moments are spins alone, and a site's is that within a sphere whose radius is about 0.4 of its atom's shortest bond.", "A label such as Al1 counts that element's sites, in the structure's order.", "r²SCAN can give a metal moments that are too large, or that the real one lacks, and can choose the wrong order."], "caution": "Some of these results are doubtful; see the notes after them.", "values": {"magnetic_order": "antiferromagnetic", "kind_of_order_is_decided_in_this_method": true, "net_moment_μB_per_formula_unit": 0.0, "site_moments_μB": {"Mn": [2.23, -2.23], "Al1": [0.06, -0.06], "Al3": [0.04, -0.04]}, "list_of_orders": [{"order": "the ground state's order (spins opposed in none of the Mn–Mn pairs at 2.98 Å, all at 4.64 Å, all at 4.68 Å and all at 6.49 Å)", "energy_meV_per_magnetic_atom": -74}, {"order": "spins opposed in none of the Mn–Mn pairs at 2.98 Å, all at 4.64 Å, all at 4.68 Å and none at 6.49 Å", "energy_meV_per_magnetic_atom": -54}, {"order": "spins opposed in all of the Mn–Mn pairs at 2.98 Å, all at 4.64 Å, all at 4.68 Å and all at 6.49 Å", "energy_meV_per_magnetic_atom": -22}, {"order": "spins opposed in none of the Mn–Mn pairs at 2.98 Å, none at 4.64 Å, none at 4.68 Å and all at 6.49 Å", "energy_meV_per_magnetic_atom": -8.4}, {"order": "parallel spins", "energy_meV_per_magnetic_atom": 0}]}, "structure": {"cell": {"a": 4.904, "b": 6.895, "c": 7.454, "alpha": 73.02, "beta": 88.75, "gamma": 76.1}, "sites": [["Mn", "2i", 0.1771, 0.3201, 0.9459], ["Al", "1a", 0, 0, 0], ["Al", "2i", 0.0292, 0.7169, 0.3533], ["Al", "2i", 0.1651, 0.3323, 0.2803], ["Al", "2i", 0.2807, 0.9121, 0.5468], ["Al", "2i", 0.3167, 0.6705, 0.9355], ["Al", "2i", 0.4018, 0.4756, 0.6631], ["Al", "2i", 0.4822, 0.9668, 0.1871]], "relaxed_in": "r²SCAN", "starting_structure": "a calculated one from the Alexandria database"}, "ground_state": {"method": "r²SCAN", "program": "dft", "energy_above_hull_meV_per_atom": 62}, "notes_on_the_results": {"notes": ["By their coarse meshes of k-points, the list's energies can be several meV off.", "Spins are parallel out to 2.98 Å, and opposed in all of the Mn–Mn pairs at 4.64 Å and in all at 4.68 Å. The spins form (1 0 −1) layers 1.9 to 2.2 Å apart, two up and two down.", "This is the lowest state found from 28 collinear starts. The list's distances and energies, per Mn, are from rougher runs with fewer k-points, on one structure close to the final one. With the two compared states relaxed and with the full k-points, this state lies 57 meV per Mn below parallel spins. The list leaves out further states, from −7.6 up."]}}